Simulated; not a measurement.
{"formula": "YCo2Al10", "space_group": "Cmcm", "property": "surface energy and work function", "of": {"face": "(0 0 1)", "terminations": ["half a plane of Al, with Al at 0.41 Å and Co2Al2 at 0.88 Å beneath it as cut", "half a plane of Al, with YAl4 at 1.35 Å beneath it as cut"]}, "method": {"name": "r²SCAN on a slab", "program": "dft", "known_error": "In our r²SCAN tests, work functions were 0.2 eV too low on average and up to 0.7 (37 faces of 16 crystals), and five elements' mean surface energies within 21% of measurement; compounds' are untested."}, "notes": ["The slab has no spin, so any moment that Co would take up at the face is left out.", "The surface stress is rough: in our test on one face of a metal, it went from 0.8 to 1.9 N/m with the mesh and the thickness.", "The cut leaves half of one plane on each side, and a face that ends in a whole plane can have very different values.", "The cut breaks 27.0 Al–Al (2.58 to 2.99 Å), 11.2 Co–Al (2.50 to 2.70 Å), 11.2 Y–Al (3.08 to 3.24 Å) and 4.5 Y–Co (3.37 Å) bonds per nm², for the two new faces together.", "The slab's two sides differ, so its energy and stress are their means, and any pair of numbers is in the order of the terminations.", "The slab is bare and stoichiometric. A learned potential (PET-OMat) chose its cut and starting positions, from which r²SCAN relaxed it, with its middle held. A reconstruction may have been missed, and no other thickness was tried.", "The remaining notes are on the crystal's structure and ground state.", "r²SCAN puts the magnetic metals Cr, Fe and Co too low in energy beside many of their compounds, so one that has been made can seem unstable, most of all where that element is among its competing phases."], "structure": {"cell": {"a": 8.825, "b": 10.083, "c": 8.897}, "sites": [["Y", "4c", 0, 0.1255, 0.25], ["Co", "8d", 0.25, 0.25, 0], ["Al", "8e", 0.2252, 0, 0], ["Al", "8f", 0, 0.1577, 0.5983], ["Al", "8f", 0, 0.3765, 0.052], ["Al", "8g", 0.149, 0.6269, 0.25], ["Al", "8g", 0.2298, 0.3625, 0.25]], "relaxed_in": "r²SCAN", "starting_structure": "a guess, made by putting other elements into another crystal's structure, and relaxing or resizing it with learned potentials", "slab": {"atoms": 104, "thickness_A": 17.8, "surface_cell": {"a": 6.7, "b": 13.4, "gamma": 82.4}}}, "values": {"mean_surface_energy_J_per_m2": 1.22, "work_function_eV": [4.34, 4.04], "mean_tensile_surface_stress_averaged_over_directions_N_per_m": 2.4, "outer_atoms_move_out_from_slab_middle_A": [{"Al": -0.17}, {"Al": 0.07}]}, "ground_state": {"method": "r²SCAN", "program": "dft", "energy_above_hull_meV_per_atom": 2, "magnetic_order": "none"}, "notes_on_the_results": {"notes": ["Another cut of this face gives 1.13 J/m², as the mean of its two sides."]}, "run_times": {"this_property": ["The learned potential PET-OMat, first guess at the structure, which DFT may not use (26 atoms): 11 s on 4 vCPUs (Intel Xeon).", "The learned potential PET-OMat, screening and relaxations of candidate slabs, 4 runs (at most 112 atoms): from 61 s (1 face) to 4.3 min (13 faces) on 16 vCPUs, summing to 11 min.", "r²SCAN relaxation in a fixed cell, 6 runs (cell with vacuum): from 67 s (52 atoms, 36 k-points, 5 steps) to 3.3 min (104 atoms, 18 k-points, 6 steps) on 16 vCPUs, summing to 11 min.", "r²SCAN single point, 11 runs: from 17 s (26 atoms, 648 k-points) to 3.8 min (104 atoms, 45 k-points, cell with vacuum) on 16 vCPUs, summing to 15 min.", "Together these used 9.8 vCPU-hours.", "These runs were for 6 cuts of its faces together."]}}